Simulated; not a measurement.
{"subject": "Diffusion of one Au adatom on bare α-Al₂O₃(0001)", "series": ["Adatoms on bare α-Al₂O₃(0001), in which the adatom changes", "Au adatoms on bare faces of compounds and semiconductors, in which the substrate changes"], "substrate": "The cell has Al₅₆O₈₄ and one adatom, in 12.58 × 12.58 Å at 120°, and is 22.3 Å high. The slab was cut from the bulk crystal, with 4 Al–O₃–Al layers, of which the lowest is held. Its back is bare. Its lattice constants are r²SCAN+rVV10's. The clean slab was relaxed in each semilocal method, also from one random shake, which found nothing lower by over 0.02 eV.", "method": {"r²SCAN+rVV10": "Plane-wave PAW in the DFT code, with a cutoff of 570 eV (the middle of a smooth one), 2 × 2 k-points centred on Γ, Gaussian smearing of 0.01 eV extrapolated to zero, and a dipole correction. Spin is collinear, with a free moment. Each site and saddle is converged to 0.03 eV/Å on DFT's own forces, and each saddle's DFT curvature along its path is negative or nearly zero, unless a doubt says otherwise. Forces had an SCF tolerance of 1e-6 eV an atom, which is looser than the default. Each energy had the default, and the program's search for lower electronic states.", "rev-vdW-DF2": "Converged in the same way in the same cell, with a cutoff of 510 eV. Its points began at r²SCAN+rVV10's, and it had no search of its own for other sites or paths.", "PBEsol": "Converged in the same way in the same cell, with a cutoff of 510 eV. Its points began at r²SCAN+rVV10's, and it had no search of its own for other sites or paths.", "HSE06+D3(BJ)": "Single points on r²SCAN+rVV10's structures, at 510 eV, with the search for lower electronic states. D3 has its published weights, under which its coefficients can jump along a path, so the barriers are HSE06's without it. Only each route's highest saddle was repeated.", "search": "The learned potential PET-MAD-S v1.6.0, corrected to this case's 65 r²SCAN+rVV10 points, proposed the structures. From 11 unlike places it found 2 sites and traced 6 paths between sites. Exchange with the surface's atoms isn't covered. Every energy here is DFT's, but which sites a saddle joins, and the stability of each point in other directions, rest on that corrected potential. Routes that stop at a minimum beneath the surface weren't sought.", "left_out": "The energies have no zero-point or thermal part, and no spin–orbit coupling. The cell is neutral, and the surface has no defects but those named."}, "known_errors": ["Against 87 measured barriers on flat faces, mostly of metals, r²SCAN+rVV10's median error is 26% (0.08 eV), more often too high than too low, which misses our mark of 20%. Between cases that share an adatom or a substrate and differ by over 0.1 eV, it has the right order in 169 of 186 pairs, with a mean error of 47% of the mean difference. The measurements have errors too, and those of different laboratories sometimes differ severalfold. Only 9 of them aren't on metals (Ge(001), Si(001), TiO2(110), graphene), and there the median error is 31% (0.09 eV), or 26% in PBEsol.", "Against 26 measured adsorption energies of metal atoms, nearly all on metals, r²SCAN+rVV10's median error is 26% (0.53 eV; always guessing the measured median gives 15%), and it binds too strongly in 21. That misses our mark of 10%.", "A harder search from other starts, begun on another potential, was made for 19 random cases of this sort (4 slower ones, on the less symmetric faces above all, had not ended, and may do worse). It changed 1 of 18 barriers by over 0.03 eV (+0.12 eV), and 3 more had a value in only one of the searches. Rearranged structures are only met by chance, and it met one over 0.1 eV below the usual search's lowest in 4 of those cases. In one its lowest site was 0.1 eV (3%) lower.", "Thicker or wider slabs of this sort weren't tried with an adatom."], "meanings": "An adsorption energy is from the clean slab and the free atom, and is negative where the atom binds. A barrier for hopping is the highest saddle on the lowest route that was found from the adatom's lowest site to a copy of it, less that site's energy. A structure counts as rearranged, and not as a site, if an atom of the slab has left its place, or if the adatom lies over 2 Å below where it would touch the slab from above (by covalent radii).", "energies_eV": {"barrier for hopping, in the easiest direction": {"r²SCAN+rVV10": 0.244, "rev-vdW-DF2": 0.224, "PBEsol": 0.253, "HSE06": 0.251}, "adsorption energy": {"r²SCAN+rVV10": -1.225, "rev-vdW-DF2": -1.015, "PBEsol": -1.01, "HSE06+D3(BJ)": -0.961}}, "agreement_between_methods": ["The barrier for hopping spans 0.029 eV among these 4 methods, or 12% of their mean size.", "The adsorption energy spans 0.264 eV among these 4 methods, or 25% of their mean size.", "They agree on the sign of each energy that more than one of them gives."], "rates_per_second": {"about": "At 25, 100, 250 and 400 °C, for crossing one copy of that saddle from the site that its barrier counts from, by transition-state theory with no tunnelling or recrossing. Every method takes r²SCAN+rVV10's prefactors, which treat the adatom alone, on a held slab, as a quantum harmonic oscillator. The prefactors haven't been checked against measurements, and an error of 0.1 eV in a barrier changes a rate 49-fold at 25 °C and 5.6-fold at 400 °C.", "hopping, in the easiest direction": {"prefactor": "1.5e12, 1.5e12, 1.5e12, 1.5e12 (from vibrations of 0.7, 1.4 and 3.2 THz at the site, and 0.8 and 2.6 THz across the saddle)", "r²SCAN+rVV10": "1.1e8, 7.7e8, 6.8e9, 2.3e10", "rev-vdW-DF2": "2.5e8, 1.4e9, 1.1e10, 3.2e10", "PBEsol": "8.1e7, 5.8e8, 5.6e9, 1.9e10", "HSE06": "8.7e7, 6.2e8, 5.8e9, 2.0e10", "fastest_over_slowest": "3.1, 2.5, 1.9, 1.6"}}, "routes_in_r²SCAN+rVV10": {"barrier for hopping, in the easiest direction": "Routes of this height span the whole plane. On the corrected potential one of them has 4 moves, of 1.3, 1.3, 2.2 and 1.3 Å, and advances by (-3.6, -3.1) Å."}, "sites_and_saddles_in_r²SCAN+rVV10": {"lowest site": {"nearest_neighbours_A": "1 O at 2.29, 1 Al at 2.46", "height_over_the_clean_slab's_outermost_atom_A": 2.1, "most_displaced_atom_of_the_slab": "Al, by 0.30 Å", "adatom's_Bader_charge_e": -0.19, "adatom's_Hirshfeld_moment_muB": 0.7, "cell's_moment_muB": 1.0, "highest_filled_and_lowest_empty_level_at_the_sampled_k_points_from_the_vacuum_eV": {"r²SCAN+rVV10": [-5.77, -4.34], "HSE06+D3(BJ)": [-5.85, -3.86]}, "atoms_around_the_adatom_A": "Au 0.00 0.00 0.00; O 0.09 0.18 -2.28; Al -1.49 0.78 -1.80; O -0.82 -2.24 -2.24; O 1.73 -1.85 -2.24; O -2.74 -0.29 -2.25; Al 1.25 1.30 -3.13; O 2.75 0.86 -2.24; O 0.85 2.80 -2.23; Al 0.34 -1.33 -3.43; O -1.73 2.40 -2.24; Al 3.05 -0.80 -2.14"}, "saddle of the hop": {"energy_over_the_lowest_site_eV": 0.244, "nearest_neighbours_A": "1 O at 2.28, 1 O at 2.94, 1 Al at 2.98, 1 Al at 3.02, 1 O at 3.15, 1 O at 3.36, 1 Al at 3.44", "height_over_the_clean_slab's_outermost_atom_A": 2.01, "most_displaced_atom_of_the_slab": "Al, by 0.19 Å", "adatom's_Bader_charge_e": -0.14, "adatom's_Hirshfeld_moment_muB": 0.75, "cell's_moment_muB": 1.0, "highest_filled_and_lowest_empty_level_at_the_sampled_k_points_from_the_vacuum_eV": {"r²SCAN+rVV10": [-5.46, -4.06], "HSE06+D3(BJ)": [-5.46, -3.59]}, "adatom's_rough_share_of_the_motion_along_the_path": 0.73, "atoms_around_the_adatom_A": "Au 0.00 0.00 0.00; O 0.00 -0.70 -2.17; O 0.94 1.72 -2.20; Al -0.62 2.28 -1.82; Al 0.28 -2.37 -1.86; O -1.91 1.25 -2.18; O 2.56 -0.30 -2.16; Al -1.54 -0.27 -3.06; Al 1.19 0.26 -3.36; O -2.63 -1.38 -2.15; O 1.84 -2.93 -2.14; O -1.02 -3.41 -2.13"}, "other site 1": {"energy_over_the_lowest_site_eV": 0.127, "nearest_neighbours_A": "1 O at 2.48, 1 Al at 2.53", "height_over_the_clean_slab's_outermost_atom_A": 2.05, "most_displaced_atom_of_the_slab": "Al, by 0.29 Å", "adatom's_Bader_charge_e": -0.14, "adatom's_Hirshfeld_moment_muB": 0.72, "cell's_moment_muB": 1.0, "highest_filled_and_lowest_empty_level_at_the_sampled_k_points_from_the_vacuum_eV": {"r²SCAN+rVV10": [-5.71, -4.5]}, "atoms_around_the_adatom_A": "Au 0.00 0.00 0.00; O -0.02 -1.26 -2.13; Al -0.63 1.70 -1.76; O 0.92 1.15 -2.27; O -1.92 0.68 -2.24; O 2.55 -0.89 -2.19; Al -1.54 -0.85 -3.07; Al 1.17 -0.33 -3.38; Al 0.27 -2.95 -2.11; O -2.64 -1.97 -2.19; O -0.90 3.34 -2.17"}}, "clean_surface": {"band_edges_on_a_Γ_centred_3x3_mesh_from_the_vacuum_eV": {"r²SCAN+rVV10": [-6.64, -1.28], "HSE06+D3(BJ)": [-7.36, -1.19]}, "the_same_at_the_k_points_of_the_adatom's_runs,_which_can_miss_the_edges": {"r²SCAN+rVV10": [-6.65, -1.28], "HSE06+D3(BJ)": [-7.36, -1.19]}}, "free_atom": {"moment_muB": {"r²SCAN+rVV10": 1.0, "rev-vdW-DF2": 1.0, "PBEsol": 1.0, "HSE06+D3(BJ)": 1.0}}, "run_times": ["r²SCAN+rVV10 relaxation of a clean slab (140 atoms): 122 s on 16 vCPUs (AMD EPYC).", "search for sites and paths on the learned potential PET-MAD-S v1.6.0 (141 atoms): 150 s on 16 vCPUs (AMD EPYC).", "r²SCAN+rVV10 single points that steer the search in the DFT code, 16 runs (141 atoms): 98 to 325 s each on 16 vCPUs (AMD EPYC, Intel Xeon, Intel Xeon 6975P-C).", "search for sites and paths on the learned potential PET-MAD-S v1.6.0, corrected to the DFT points so far, 4 runs (141 atoms): 549 to 2,391 s each on 16 vCPUs (AMD EPYC).", "r²SCAN+rVV10 points that settle a minimum, and its search for lower states, in the DFT code, 3 runs (141 atoms): 357 to 888 s each on 16 vCPUs (AMD EPYC, Intel Xeon).", "r²SCAN+rVV10 points that settle a saddle, and its search for lower states, in the DFT code, 3 runs (141 atoms): 754 to 1,243 s each on 16 vCPUs (AMD EPYC 9755, Intel Xeon, Intel Xeon 6975P-C).", "r²SCAN+rVV10 single point of a clean slab, with the search for lower states, in the DFT code (140 atoms): 86 s on 16 vCPUs (AMD EPYC).", "r²SCAN+rVV10 states of a free atom in the DFT code (1 atoms): 41 s on 8 vCPUs (AMD EPYC).", "r²SCAN+rVV10 single point of a clean slab, for its band edges, in the DFT code (140 atoms): 7 s on one H200.", "r²SCAN+rVV10 single points for the adatom's vibrations in the DFT code, 2 runs (141 atoms): 515 to 656 s each on 16 vCPUs (AMD EPYC 9755, Intel Xeon).", "rev-vdW-DF2 relaxation of a clean slab, 2 runs (140 atoms): 38 to 156 s each on 16 vCPUs (AMD EPYC).", "rev-vdW-DF2 single point of a clean slab, with the search for lower states, in the DFT code (140 atoms): 111 s on 16 vCPUs (AMD EPYC).", "rev-vdW-DF2 states of a free atom in the DFT code (1 atoms): 26 s on 8 vCPUs (AMD EPYC).", "rev-vdW-DF2 points that settle a saddle, and its search for lower states, in the DFT code, 3 runs (141 atoms): 329 to 653 s each on 16 vCPUs (AMD EPYC, Intel Xeon).", "rev-vdW-DF2 points that settle a minimum, and its search for lower states, in the DFT code, 2 runs (141 atoms): 351 to 1,718 s each on 16 vCPUs (Intel Xeon, Intel Xeon 6975P-C).", "PBEsol relaxation of a clean slab, 2 runs (140 atoms): 20 to 128 s each on 16 vCPUs (AMD EPYC).", "PBEsol single point of a clean slab, with the search for lower states, in the DFT code (140 atoms): 84 s on 16 vCPUs (AMD EPYC).", "PBEsol states of a free atom in the DFT code (1 atoms): 11 s on 8 vCPUs (AMD EPYC).", "PBEsol points that settle a saddle, and its search for lower states, in the DFT code, 3 runs (141 atoms): 594 to 2,256 s each on 16 vCPUs (AMD EPYC 9755, Intel Xeon).", "PBEsol points that settle a minimum, and its search for lower states, in the DFT code, 2 runs (141 atoms): 368 to 552 s each on 16 vCPUs (Intel Xeon, Intel Xeon 6975P-C).", "HSE06+D3(BJ) single point of a clean slab, with the search for lower states, in the DFT code (140 atoms): 36 s on one H200.", "HSE06+D3(BJ) states of a free atom in the DFT code (1 atoms): 36 s on 8 vCPUs (AMD EPYC).", "HSE06+D3(BJ) single point of a clean slab, for its band edges, in the DFT code (140 atoms): 9 s on one H200.", "HSE06+D3(BJ) single points, with the search for lower states, in the DFT code (141 atoms): 73 s on one H100."]}